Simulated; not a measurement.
{"formula": "Hg2MnCl6", "space_group": "C2/m", "property": "band gap", "method": {"name": "HSE06, without phonons or spin–orbit coupling, but for the values that name the coupling", "program": "dft", "known_error": "We have no test on such magnets, and in our tests on 44 magnetic insulators of 3d metals HSE06 missed the measured gap by 0.7 eV on average."}, "notes": ["Whether the gap is direct is judged in the zone of the magnetic cell, which is twice as large as the crystal's primitive cell and folds its bands.", "Excitations within a partly filled d shell can absorb light far below this gap.", "That is with the moments along c, and is only an estimate, since a magnet's band edges may be other states in the two methods.", "The remaining notes are on the crystal's structure and ground state.", "r²SCAN+U+rVV10 can choose the wrong magnetic order, or give one to a crystal that really has none."], "caution": "The crystal's structure or ground state is in some doubt; see the notes after the results.", "structure": {"cell": {"a": 13.329, "b": 3.806, "c": 8.903, "beta": 101.25}, "sites": [["Hg", "4i", 0.3292, 0, 0.6755], ["Mn", "2a", 0, 0, 0], ["Cl", "4i", 0.0271, 0, 0.2918], ["Cl", "4i", 0.3112, 0, 0.3635], ["Cl", "4i", 0.3689, 0, 0.9846]], "relaxed_in": "r²SCAN+U+rVV10 (U = 1.7 eV on Mn)", "starting_structure": "a calculated one from the Alexandria database"}, "values": {"band_gap_eV": 3.1, "gap_type": "direct", "least_direct_gap_eV": 3.1, "band_gap_with_spin_orbit_eV": 3.1, "sizes_of_the_largest_moments_within_atomic_spheres_μB": {"Mn": 4.52}}, "ground_state": {"method": "r²SCAN+U+rVV10", "program": "dft", "energy_above_hull_meV_per_atom": 26, "band_gap_eV": 2.27, "band_gap_with_spin_orbit_eV": 2.27, "magnetic_order": "antiferromagnetic", "kind_of_order_is_decided_in_this_method": false}, "notes_on_the_results": {"notes": ["Spin–orbit coupling doesn't change the gap in r²SCAN+U+rVV10 on this structure, and so is taken not to change HSE06's.", "The remaining notes are on the crystal's structure and ground state.", "The magnetic order is undecided, since the lowest states are too close to rank with confidence.", "The gap depends on the order: in r²SCAN+U+rVV10 and on the same k-points, another state, with a net moment of 5.0 μB per formula unit, has a gap that is 0.08 eV narrower."]}, "run_times": {"this_property": ["HSE06 single point with band energies (18 atoms, 24 k-points, bands at 4 k-points, spin-polarised): 31 s on 16 vCPUs (AMD EPYC)."]}}